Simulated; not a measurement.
{"formula": "Sn2OClF", "space_group": "Cmme", "property": "relaxed structure and formation energy", "method": {"name": "r²SCAN", "program": "our DFT code", "known_error": "On oxides and halides in our tests, it missed measured formation enthalpies by 0.07 eV per atom and volumes by 1% on average. Its competing phases and elements may have used any of our builds. Put on one zero, their energies agreed within 0.13 meV per atom in nine of ten, but about one magnetic run in fifty ended in another state."}, "notes": ["A learned potential took the relaxation's first steps, and DFT finished it. No distortion of lower symmetry was looked for, except any that an order of spins or orbitals brings, so the crystal may be unstable against one.", "The values with spin–orbit coupling rest on a further run, with no atom moved. All the others leave it out. In our tests on six compounds, our DFT code and VASP differed by 0.01 eV per atom on average in the coupling's effect on the formation energy.", "The hull is built from a list of measured and predicted phases of these elements, in the same method. Most of those were relaxed by a learned potential and then loosely by DFT, which in a few left the potential's cell as it was.", "Our list of phases has no other structure of this formula, so none was compared.", "The gap in r²SCAN is typically 20 to 30% too narrow, by our tests."], "values": {"formation_energy_eV_per_atom": -1.603, "energy_above_hull_meV_per_atom": 39, "cohesive_energy_eV_per_atom": 3.91, "band_gap_eV": 2.22, "gap_is_direct": false, "least_direct_gap_eV": 2.25, "density_g_per_cm3": 5.25, "volume_Å3_per_atom": 19.47, "magnetic_order": "none", "formation_energy_with_spin_orbit_eV_per_atom": -1.59, "band_gap_with_spin_orbit_eV": 2.2, "least_direct_gap_with_spin_orbit_eV": 2.23, "dimensions_of_bonding": 3, "is_polar": false, "nearest_neighbours_Å": {"Sn–O": 2.25, "Sn–F": 2.47, "Sn–Cl": 3.03}, "neighbours": {"Sn": "2 O at 2.25 Å, 2 F at 2.47 Å and 3 Cl (1 at 3.03 and 2 at 3.34 Å) [1 more Cl at 3.71 Å]", "O": "4 Sn at 2.25 Å", "Cl": "6 Sn (2 at 3.03 and 4 at 3.34 Å)", "F": "4 Sn at 2.47 Å"}, "shortest_distances_of_other_pairs_Å": {"Sn–Sn": 3.51}, "lowest_mixture_of_other_formulas": [{"formula": "SnClF", "space_group": "Pnma", "share_of_atoms": 0.6, "formation_energy_eV_per_atom": -1.802, "structure_is_from": "the Materials Project"}, {"formula": "SnO2", "space_group": "P4_2/mnm", "share_of_atoms": 0.3, "formation_energy_eV_per_atom": -1.869, "structure_is_from": "the Materials Project"}, {"formula": "Sn", "share_of_atoms": 0.1}], "energy_above_that_mixture_meV_per_atom": 39}, "structure": {"cell": {"a": 5.621, "b": 12.229, "c": 5.664}, "sites": [["Sn", "8m", 0, 0.1023, 0.217], ["O", "4a", 0.25, 0, 0], ["Cl", "4g", 0, 0.25, 0.7882], ["F", "4b", 0.25, 0, 0.5]], "relaxed_in": "r²SCAN", "before_relaxation": {"source": "a calculated one, made by putting other elements into a structure from the Materials Project or the Crystallography Open Database and relaxing it with the learned potential PET-OMat", "space_group": "Cmme", "cell": {"a": 5.702, "b": 12.314, "c": 5.758}, "sites": [["Sn", "8m", 0, 0.1027, 0.2156], ["O", "4a", 0.25, 0, 0], ["Cl", "4g", 0, 0.25, 0.7926], ["F", "4b", 0.25, 0, 0.5]]}}, "notes_on_the_results": {"notes": ["Through its 2 O, 3 Cl and 2 F, Sn shares faces with 3 Sn, edges with 6 Sn, and corners with 6 Sn.", "The formation energy is relative to grey Sn, O₂ molecules, Cl₂ molecules and F₂ molecules.", "No moments survive from a start with parallel spins.", "The band gap is indirect, from a point near k = (0.24, 0, 0) to Γ. At their nearest, the two edges' k-points lie 0.27 Å⁻¹ apart. The least direct gap lies at Γ. Here k is in the reciprocal axes of the conventional cell."]}, "run_times": {"relaxation_and_ground_state": ["The learned potential PET-MAD, first guess at the structure, which DFT may not use (10 atoms): 10 s on 4 vCPUs (AMD EPYC).", "Our DFT code, r²SCAN single point, 2 runs (10 atoms): 7 s (36 k-points) and 16 s (48 k-points, spin-polarised) on 4 vCPUs (Intel Xeon).", "Our DFT code, r²SCAN relaxation (10 atoms, 48 k-points, 6 steps): 25 s on 4 vCPUs (Intel Xeon).", "Our DFT code, r²SCAN relaxation (10 atoms, 200 k-points, 2 steps): 7 s on 16 vCPUs (Intel Xeon).", "Our DFT code, r²SCAN single point with band energies, 3 runs (10 atoms, 48 k-points): from 8 s (bands at 10 k-points) to 14 s (bands at 63 k-points) on 4 vCPUs (Intel Xeon), summing to 35 s.", "Our DFT code, r²SCAN+SOC single point with band energies (10 atoms, 36 k-points, bands at 11 k-points): 10 s on 16 vCPUs (Intel Xeon).", "Together these used 11 vCPU-minutes."]}}